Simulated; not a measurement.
{"formula": "HgZnSe2", "space_group": "Pmn2_1", "property": "large polarons", "method": {"name": "r²SCAN+rVV10, by Fröhlich's model and Feynman's solution of it, from the band masses, the Born charges and the vibrations at Γ, with the response to a field in r²SCAN", "program": "dft", "known_error": "In our tests on six simple semiconductors and halides, the electrons' coupling lay within 20% of the value that follows from measurements in five (listed by Devreese, arXiv:cond-mat/0004497) and was half of it in CuCl (whose measured phonon we took from memory), and holes, edges of d or f bands and compounds of Pb, Bi or Po weren't tested."}, "notes": ["Spin–orbit coupling is left out. Where an edge is made of the levels of Hg or Se, other than s levels, it can change that carrier's mass severalfold, and the other values change with the mass.", "Masses are in electron masses, at the polar phonons' energy from each band edge, and α is the Fröhlich coupling. The model leaves out short-range forces, which can trap a carrier whatever its α."], "caution": "Some of these results are doubtful; see the notes after them.", "values": {"electron_frohlich_coupling": null, "electron_polaron_binding_meV": null, "electron_polaron_mass_m_e": null, "hole_frohlich_coupling": null, "hole_polaron_binding_meV": null, "hole_polaron_mass_m_e": null, "mean_longitudinal_polar_phonon_meV": null}, "structure": {"cell": {"a": 4.133, "b": 8.349, "c": 5.893}, "sites": [["Hg", "2a", 0, 0.1431, 0], ["Zn", "2a", 0, 0.6184, 0.0017], ["Se", "2a", 0, 0.3952, 0.7301], ["Se", "2a", 0, 0.864, 0.7813]], "relaxed_in": "r²SCAN+rVV10", "starting_structure": "a calculated one from the Alexandria database"}, "ground_state": {"method": "r²SCAN+rVV10", "program": "dft", "energy_above_hull_meV_per_atom": 24, "magnetic_order": "none"}, "notes_on_the_results": {"notes": ["A polar vibration is so soft that the coupling depends on small errors in the forces. The lowest polar one lies at 24 cm⁻¹, and its kinetic energy is 77% Hg and 16% Se. Adding (2.5 meV)² to the square of each vibration's energy changes the coupling by more than our limit of 8%.", "ε∞ is 9.09 and ε₀ is 15.6, and 1/ε∞ − 1/ε₀, as a mean over directions, is 0.0460. The longitudinal polar modes that screen most lie between 5 and 28 meV. One mean stands for them only roughly. Of all this, only ε∞ counts as a value.", "Electrons, at Γ: the conductivity mass is 0.045, and α uses ⟨√m⟩² = 0.045. Summed over the polar modes, α is 0.29, and with a mean phonon of 18 meV the length √(ħ/2mω) is 68.4 Å. The polaron is bound by 5.1 meV, and its mass is 0.048. None of these numbers for the electrons counts as a value, since they rest on that soft vibration.", "Holes, at Γ: the conductivity mass is 0.22, and α uses ⟨√m⟩² = 0.38. Summed over the polar modes, α is 0.79, and with a mean phonon of 19 meV the length √(ħ/2mω) is 23.3 Å. The polaron is bound by 14.8 meV, and its mass is 0.34. With the band's anisotropy, the coupling is taken to add to the polaron's mass as α = 2.23 would in a round band. By direction and band, the masses run from about 0.043 to 4.0 or more, so one mass stands for them only roughly. At 0.38 Å⁻¹ from this edge the band is still within 0.04 eV of it, where even the heaviest fitted mass would put it 0.13 eV away. So the band is flatter along that way than the model takes it to be, or has another valley there, and these carriers' values are rough. None of these numbers for the holes counts as a value, since they rest on that soft vibration.", "The lowest vibration at Γ, at 15 cm⁻¹, is too near zero to tell whether the crystal would distort.", "With so narrow a calculated gap, ε∞ and a light band's mass can be far off, and the polarons' values with them.", "The remaining notes are on the crystal's structure and ground state.", "Another structure of this formula, one from Alexandria in space group I-42d, lies 7 meV per atom below the crystal.", "In r²SCAN+rVV10, a gap as narrow as this crystal's is often half the real one, or less."]}, "run_times": {"this_property": ["r²SCAN+rVV10 finite-difference Γ-point phonons with their ground state (8 atoms, 210 k-points): 90 s on 16 vCPUs (AMD EPYC).", "r²SCAN DFPT permittivity and Born charges with their ground state (8 atoms, 210 k-points, further k-points of its own for the field's response): 68 s on 16 vCPUs (AMD EPYC).", "r²SCAN+rVV10 single point with band energies (8 atoms, 108 k-points, bands at 56 k-points): 27 s on 4 vCPUs (AMD EPYC).", "Together these used 44 vCPU-minutes."]}}